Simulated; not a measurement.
{"formula": "Sr3MoO6", "space_group": "P2_1/c", "property": "point defect", "of": {"defect": "Cl on O's site", "site": ["O", "4e", 0.1805, 0.0465, 0.2828]}, "method": {"name": "r²SCAN supercell at one k-point, searched from several starting structures in PBEsol, corrected for its size, and set against HSE06's band edges", "program": "VASP 6.6.1, with our DFT code for the band edges and the permittivity, and pydefect 0.10.1 for the correction", "known_error": "Twenty donors' levels were 0.15 eV from measured ones on average, but the seven deeper than 0.1 eV were 0.4 off and the worst 1.4; formation energies were 0.5 eV off for Schottky and Frenkel pairs, nearly all in halides, and a like calculation of neutral oxygen vacancies was 0.8 eV off."}, "notes": ["Charges from +1 to −1 were calculated, in a supercell of 80 atoms whose images lie 11.6 Å apart. There, at one mean-value k-point, away from Γ, VASP relaxed twelve defect structures with PBEsol, and then, with r²SCAN, the best at each charge that the defect held. A relaxation stops, often at its first step in the second functional, once it is predicted to gain under 4 meV more in the first or 8 meV in the second, and that gain is counted. One that runs out of steps may have up to 50 meV left. The size correction (after Kumagai and Oba) uses a static permittivity of 21 to 29 by axis.", "Cl₂ and O₂ are taken as no richer than at 1000 K and 1 bar, and all else is at 0 K.", "Only the nearest neighbours are listed, so longer bonds may be left out. In such a compound of Mo, HSE06's gap may be too wide as well as too narrow, and the levels' depths err with it. The edges' error also passes into the formation energies of charged states, and of those with a shallow or localised carrier.", "The remaining notes are on the crystal's structure and ground state.", "The gap in r²SCAN is typically 20 to 30% too narrow, by our tests."], "caution": "Some of these results are doubtful; see the notes after them.", "structure": {"cell": {"a": 5.809, "b": 6.07, "c": 10.154, "beta": 124.84}, "sites": [["Sr", "2a", 0, 0, 0], ["Sr", "4e", 0.2598, 0.0532, 0.7453], ["Mo", "2d", 0.5, 0, 0.5], ["O", "4e", 0.1805, 0.0465, 0.2828], ["O", "4e", 0.2752, 0.6727, 0.0449], ["O", "4e", 0.3989, 0.2369, 0.0646]], "relaxed_in": "r²SCAN", "starting_structure": "a calculated one from the Alexandria database"}, "values": {"host_band_gap_eV": 3.69, "stable_charges": null, "transition_levels": [{"charges": "+1/0", "above_valence_band_eV": null, "below_conduction_band_eV": null}], "formation_energy_with_fermi_level_at_valence_band_top_eV": {"+1": null, "0": null}, "formation_energy_with_fermi_level_in_mid_gap_eV": null, "growth_for_these_energies": {"favours_the_defect": "most", "chemical_potentials_from_elements_at_0_K_eV": {"Cl": -3.07, "O": -3.39}, "in_equilibrium_with": ["solid SrMoO₄ from the Materials Project", "solid Sr₄OCl₆ from the Materials Project", "solid Sr₂MoO₄ from the Materials Project"]}, "unpaired_electrons": {"+1": 0, "0": 1}}, "ground_state": {"method": "r²SCAN", "program": "our DFT code", "energy_above_hull_meV_per_atom": 13, "magnetic_order": "none"}, "notes_on_the_results": {"notes": ["Aligned by the mean electrostatic potential, HSE06's valence-band top lies 0.73 eV below r²SCAN's, and its conduction-band bottom 0.26 eV above r²SCAN's, whose gap is 2.70 eV with the supercell's settings. Unless it is said below, a deep level stays put while those edges move, so its depth changes by that edge's shift.", "It isn't known whether the defect can turn negative, since no starting structure put a second electron into the first one's distortion.", "At a charge of +1, it has 1 Mo at 2.59 Å, 3 Sr at 2.69 to 2.84 Å and 4 O at 2.92 to 2.99 Å, where O had 1 Mo at 1.93 Å, 3 Sr at 2.45 to 2.54 Å and 4 O at 2.71 to 2.75 Å, and lies 0.4 Å off the site. At a charge of 0 the defect has the localised electron. 70% of its orbital is on one Mo, with 24% in all on three O nearby. The Mo's 5 bonds to O, of 1.79 to 1.91 Å, change by between −0.01 and +0.16 Å, and its bond to Cl, of 2.59 Å, shortens by 0.03 Å.", "The following capture's numbers are only for information, and aren't settled, since the energy of one of its two charges isn't. At a charge of 0 the defect can capture a hole from the valence-band top, which frees 1.96 eV. Its luminescence isn't settled, since with the atoms held the charge of +1 came out below its relaxed state, so these numbers are only for information. The relaxation is −0.10 eV within the cell, and 0.27 eV with the correction for its size, which would put the emission's peak at 1.69 eV.", "It didn't settle on every site, so a lower one may have been missed. At a charge of −1 the extra electrons spread widely from each of the search's usual starting structures that settled in PBEsol, whose conduction band lies too low. So three distorted starting structures were relaxed again at a k-point where that band lies 0.10 eV higher. None gave a settled structure with those electrons localised in the gap. A DX centre isn't ruled out.", "At a charge of +1 the search missed a lower structure, that of the next charge, so its energy and levels aren't settled. That charge may be the lowest in mid-gap, so the energy there isn't settled. By this method an electron also traps itself in the perfect crystal, by 0.37 eV, so no more than the rest of its depth binds it to the defect.", "These numbers aren't settled, and are only for information. The charges that came out stable are +1 and 0. With the Fermi level at the valence-band top, the formation energy came out at −1.53 eV at a charge of +1 and 0.43 eV at 0. Counted from the valence-band top, the runs put the level (+1/0) at 1.97 eV. In mid-gap the formation energy came out at 0.31 eV.", "The remaining notes are on the crystal's structure and ground state.", "The crystal lies 13 meV per atom above another structure of this formula, one built by analogy with a form of Sr₃WO₆, in space group P1."]}, "run_times": {"this_property": ["Our DFT code, r²SCAN single point (20 atoms, 36 k-points): 10 s on 4 vCPUs (AMD EPYC).", "Our DFT code, HSE06 single point with band energies (20 atoms, 36 k-points, bands at 5 k-points): 2.2 min on 16 vCPUs (AMD EPYC).", "Our DFT code, r²SCAN single point with band energies (20 atoms, 64 k-points, bands at 4 k-points): 16 s on 4 vCPUs (AMD EPYC).", "Our DFT code, r²SCAN DFPT Γ-point phonons, permittivity and Born charges with their ground state (20 atoms, 60 k-points, further k-points of its own for the field's response): 72 s on 16 vCPUs (AMD EPYC).", "pydefect, finite-size charge corrections, 15 runs: 2 to 3 s each on 4 vCPUs (AMD EPYC), summing to 40 s.", "Its runs, timed or not, include those on the perfect crystal, and any on an element, but not those behind its hull of competing phases."]}}